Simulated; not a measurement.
{"formula": "La2RhZn4Ga3", "space_group": "P-4m2", "property": "electric field gradients and quadrupole couplings", "method": {"name": "r²SCAN", "program": "dft", "known_error": "In our tests on 74 crystals, 83 quadrupole couplings of various elements lay typically 10% from the measured ones, and within 25% four times in five, though small ones can be far off."}, "notes": ["The gradients are for atoms at rest. Vzz is the tensor's principal value of largest size. A coupling is the size of eQVzz/h, for the isotope's tabulated quadrupole moment Q (Stone, IAEA, INDC(NDS)-0833, 2021). A site's number counts its element's sites in the structure's order.", "At La, Rh, Zn1, Zn2 and Zn3, a coarser mesh of k-points may change the gradient by up to a quarter, or by 0.04 × 10²¹ V/m² where it is small."], "caution": "Some of these results are doubtful; see the notes after them.", "structure": {"cell": {"a": 4.328, "c": 10.267}, "sites": [["La", "2g", 0, 0.5, 0.2433], ["Rh", "1a", 0, 0, 0], ["Zn", "1c", 0.5, 0.5, 0.5], ["Zn", "1d", 0, 0, 0.5], ["Zn", "2g", 0, 0.5, 0.8747], ["Ga", "1b", 0.5, 0.5, 0], ["Ga", "2g", 0, 0.5, 0.6334]], "relaxed_in": "r²SCAN", "starting_structure": "a calculated one from the Alexandria database"}, "values": {"sites": {"La": {"Vzz_1e21_V_per_m2": -2.79, "asymmetry": 0.96, "isotope": "139La", "quadrupole_coupling_size_MHz": 13.9, "highest_NQR_line_MHz": 2.69}, "Rh": {"Vzz_1e21_V_per_m2": 6.52, "asymmetry": 0.0}, "Zn1": {"Vzz_1e21_V_per_m2": -3.02, "asymmetry": 0.0, "isotope": "67Zn", "quadrupole_coupling_size_MHz": 8.91, "highest_NQR_line_MHz": 2.67}, "Zn2": {"Vzz_1e21_V_per_m2": -2.4, "asymmetry": 0.0, "isotope": "67Zn", "quadrupole_coupling_size_MHz": 7.08, "highest_NQR_line_MHz": 2.12}, "Zn3": {"Vzz_1e21_V_per_m2": 0.64, "asymmetry": 0.31, "isotope": "67Zn", "quadrupole_coupling_size_MHz": 1.88, "highest_NQR_line_MHz": 0.554}, "Ga1": {"Vzz_1e21_V_per_m2": -3.36, "asymmetry": 0.0, "Vzz_axis": "along c", "isotope": "69Ga", "quadrupole_coupling_size_MHz": 13.9, "highest_NQR_line_MHz": 6.94}, "Ga2": {"Vzz_1e21_V_per_m2": 1.52, "asymmetry": 0.47, "Vzz_axis": "along c (towards a neighbouring Zn)", "isotope": "69Ga", "quadrupole_coupling_size_MHz": 6.27, "highest_NQR_line_MHz": 3.25}}}, "ground_state": {"method": "r²SCAN", "program": "dft", "energy_above_hull_meV_per_atom": 78, "magnetic_order": "none"}, "notes_on_the_results": {"notes": ["By Löwdin's projections, Ga1's p orbital along the axis of Vzz holds 0.98 electrons, and the two across it 0.95 each on average; Ga2's p orbital along the axis of Vzz holds 1.02 electrons, and the two across it 1.02 each on average. These counts move charge from anions to cations, so they compare only between sites with like neighbours, and to about 0.03 electron. In our tests an imbalance of under 0.2 electron followed the gradient poorly.", "Where the asymmetry is near 1, Vzz's sign and axis say little."]}, "run_times": {"this_property": ["r²SCAN single point with electric field gradients (10 atoms, 2,048 k-points): 30 s on 16 vCPUs (AMD EPYC).", "r²SCAN single point with electric field gradients (10 atoms, 968 k-points): 60 s on 4 vCPUs (AMD EPYC).", "r²SCAN single point (10 atoms, 486 k-points): 43 s on 4 vCPUs (AMD EPYC).", "Together these used 15 vCPU-minutes."]}}